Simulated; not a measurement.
{"formula": "LaSc5Sb6", "space_group": "C2/m", "property": "Bader charges", "method": {"name": "r²SCAN+rVV10, with Bader's analysis of the density", "program": "our DFT code", "known_error": "In our tests on over 100 crystals, our DFT code's and VASP's mean charges of an element differed by 0.01 e in the median, and by about 0.3 e at most, in perchlorates, where our DFT code's match a calculation with all the electrons."}, "notes": ["A Bader charge is not an oxidation state: in a salt it's usually smaller, and in an alloy it also counts how the atoms share the space.", "Our own script averages the atoms' charges, and gives any maximum of the density on a bond between two like atoms of a non-metal or metalloid to those atoms.", "Electrons between the atoms, as in an electride, count as an atom's unless the density has a maximum there.", "The values leave out spin–orbit coupling."], "structure": {"cell": {"a": 7.322, "b": 12.689, "c": 7.338, "beta": 109.66}, "sites": [["La", "2a", 0, 0, 0], ["Sc", "2d", 0, 0.5, 0.5], ["Sc", "4g", 0, 0.3314, 0], ["Sc", "4h", 0, 0.1597, 0.5], ["Sb", "4i", 0.2654, 0, 0.7443], ["Sb", "8j", 0.2374, 0.3249, 0.7381]], "relaxed_in": "r²SCAN+rVV10", "starting_structure": "a calculated one from the Alexandria database"}, "values": {"mean_charges_e": {"La": 1.52, "Sc": 1.59, "Sb": -1.58}, "mean_basin_volumes_Å3": {"La": 22.5, "Sc": 12.5, "Sb": 39.3}}, "ground_state": {"method": "r²SCAN+rVV10", "program": "our DFT code", "energy_above_hull_meV_per_atom": 34, "magnetic_order": "none"}, "run_times": {"this_property": ["Our DFT code, r²SCAN+rVV10 single point with Bader charges (12 atoms, 288 k-points): 25 s on 16 vCPUs (Intel Xeon)."]}}